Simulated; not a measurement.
{"formula": "K2(HCO3)F·H2O", "space_group": "P2_1/m", "property": "lattice thermal conductivity", "of": {"temperature_K": 300}, "method": {"name": "the phonons' Boltzmann equation with three-phonon, four-phonon and isotope scattering, and wave-like tunnelling between branches, on forces from r²SCAN", "program": "The DFT code, phono3py 4.13 and FourPhonon 1.3, with our own scripts for the force constants", "known_error": "In our tests near 300 K, some in PBEsol, crystals that were too anharmonic for this method or had imaginary modes came out at 0.3 to 4 times the measured value."}, "notes": ["An element's sites are numbered in the order in which the structure lists them.", "Wavevectors q are in the reciprocal axes of the conventional cell.", "The remaining notes are on the crystal's structure and ground state.", "The gap in r²SCAN is typically 20 to 30% too narrow, by our tests."], "caution": "Some of these results are doubtful; see the notes after them.", "values": {"conductivity_W_per_m_K": null}, "structure": {"cell": {"a": 5.431, "b": 7.152, "c": 7.443, "beta": 105.36}, "sites": [["K", "4f", 0.2048, 0.0033, 0.2657], ["H", "2e", 0.2881, 0.25, 0.8562], ["H", "2e", 0.291, 0.25, 0.6465], ["H", "2e", 0.6881, 0.25, 0.3901], ["C", "2e", 0.6902, 0.25, 0.1292], ["O", "2e", 0.1764, 0.25, 0.7279], ["O", "2e", 0.4503, 0.25, 0.0876], ["O", "2e", 0.8166, 0.25, 0.3141], ["O", "2e", 0.8313, 0.25, 0.0203], ["F", "2e", 0.5022, 0.25, 0.5103]], "relaxed_in": "r²SCAN", "starting_structure": "a measured one from the Crystallography Open Database"}, "ground_state": {"method": "r²SCAN", "program": "dft", "energy_above_hull_meV_per_atom": 0, "magnetic_order": "none"}, "notes_on_the_results": {"notes": ["The conductivity isn't settled, since the calculation gives its phonons a mean width of 27.0% of their frequencies, counting none as over 100%, which is too wide for the method, whose limit is 8%. That width may be the method's error, since the crystal has stiff bonds, with phonons up to 3519 cm⁻¹, and where such bonds swing, as in a molecular ion, this method can overstate four-phonon scattering. Without four-phonon scattering, whose calculated rates are unsure once they are so high, the mean width would be 6.8%. The fitted force constants give no imaginary phonon.", "The solution itself came to 1.15 W/(m K), as a mean over directions. That and the figures below may be far off, and count as no values. In our tests, crystals that were too anharmonic mostly came out at 0.4 to 0.9 times their measured conductivities, but CuI at 4 times. The force constants were fitted to the forces in 70 randomly displaced supercells, with Born charges found by perturbation theory with r²SCAN.", "By direction, the solution came to 1.43 W/(m K) along a, 0.55 along b and 1.63 along c, and its principal values are 0.55, 1.10 and 1.79. The lowest lies along b.", "The heat capacity is 1.98 MJ/(m³ K). In displacements as large as classical thermal motion's, the cubic forces are 19% of the harmonic ones. The strongest bonds set that figure, which says little of a loosely held atom. Over all the modes, most of which carry little heat, the phonons' widths are on average 27.0% of their frequencies, and would be 6.8% without four-phonon scattering. Four-phonon collisions make 53% of the scattering of those that carry the heat.", "Half of the heat is carried by phonons below 42 cm⁻¹, and nine tenths below 153, in a spectrum that reaches 3519 and whose widest gap runs from 1733 to 2903. Half is carried by free paths of over 3.0 nm, in modes that hold 0.57% of the heat capacity. Half is carried by phonons that are faster than 2.5 km/s, and half by those that live longer than 1.3 ps. These medians follow whichever modes still carry the heat, so more scattering can raise them. Those figures are of the mean over directions. In the worst one, half of the heat is carried by modes that hold 0.30% of the heat capacity, and the carriers' velocities have a median component that way of 1.9 km/s, and their lifetimes a median of 0.99 ps. In the best, those are 0.25%, 2.1 km/s and 1.5 ps.", "By frequency, in steps of 25 cm⁻¹ from zero, the shares of the heat are 21, 41, 15, 6, 4, 3, 2, 2 and 2%, with 4% above 225. By branch, counted from the lowest at each wavevector, the first 6 carry 18, 31, 23, 3, 3 and 2%, and the other 60 together 19%.", "These are the 8 modes with the largest shares of the heat on this mesh of 315 wavevectors, each with its number of equivalent wavevectors, its frequency, speed and lifetime, and their joint share: branch 1 at q = (0, 1/7, 0), ×2, 3 cm⁻¹, 2.5 km/s, 18 ps, 5.6%; branch 3 at q = (1/9, 0, 0), ×2, 35 cm⁻¹, 5.1 km/s, 3.7 ps, 5.1%; branch 2 at q = (0, 0, 1/5), ×2, 23 cm⁻¹, 2.7 km/s, 8.9 ps, 4.5%; branch 3 at q = (0, 1/7, 0), ×2, 29 cm⁻¹, 4.2 km/s, 5.0 ps, 4.4%; branch 3 at q = (0, 0, 1/5), ×2, 45 cm⁻¹, 4.6 km/s, 2.6 ps, 4.0%; branch 2 at q = (1/9, 0, −1/5), ×2, 30 cm⁻¹, 2.7 km/s, 7.8 ps, 3.9%; branch 2 at q = (1/9, 1/7, 0), ×4, 25 cm⁻¹, 2.6 km/s, 5.1 ps, 3.3%; branch 2 at q = (1/9, 0, 0), ×2, 17 cm⁻¹, 2.5 km/s, 9.3 ps, 3.2%. The modes nearest Γ also stand for the longer waves that the mesh misses, so their shares, and those of the lowest frequencies, depend on the mesh. The four-phonon rates are sampled at random, so the lifetime and share of a mode that is scattered mostly that way can be far off.", "It would be 49% higher without four-phonon scattering, the same with one isotope of each element, and the same by relaxation times, which treat every collision as resisting the flow. Tunnelling between modes gives 75% of it, or 0.86 W/(m K), which is left out of the shares of the heat above. Our own correction for the longest sound waves, which phono3py's mesh samples poorly, gives 5% of the conductivity. In grains of 100 nm, whose walls scatter every phonon, it is 1.12 W/(m K), or 97% as much. That includes 0.86 W/(m K) of tunnelling, which was calculated again with the walls' scattering added to the modes' widths. Of the heat in those grains, tunnelling aside, half is carried below 45 cm⁻¹ and nine tenths below 166, and the lowest three branches carry 70%. With tunnelling, the conductivity within such a grain is 1.40 W/(m K) along a, 0.52 along b and 1.60 along c. Tunnelling isn't calculated again for the mean values without four-phonon scattering and with one isotope of each element, but is held at 0.86 W/(m K).", "By the fitted force constants, the lowest optical mode at Γ is 66 cm⁻¹, moving the atoms mostly along b, with 57% of its kinetic energy on O (30% on O1 and 14% on O3) and 37% on K; and the lowest mode of the waves that double the cell, at q = (1/2, 0, 1/2), is 27 cm⁻¹, moving the atoms mostly along b, with 45% of its kinetic energy on K, 35% on O (12% on O4 and 11% on O1) and 17% on F. Under 40 cm⁻¹ the fit can be off by tens of cm⁻¹, and can hide a weak instability. A mode can be low because its atoms are heavy, so these shares needn't show which atom is held most loosely.", "At 300 K its phonons are strongly damped. Heat then also shifts their frequencies, which is left out, and can change the value by a third or more. The widths and the four-phonon share may be too high, and the conductivity too low, since the crystal has stiff bonds, with phonons up to 3519 cm⁻¹, and where such bonds swing, as in a molecular ion, this method can overstate four-phonon scattering. Hydrogen's zero-point motion is large, and its effect on the force constants is left out. In our test, r²SCAN gave LiH 1.5 times its measured conductivity, and NaH 3 times a pressed pellet's.", "A separate calculation of its harmonic spectrum, by frozen waves, found no imaginary mode at its own wavevectors."]}, "run_times": {"this_property": ["Drawing of randomly displaced supercells: 2 s on 4 vCPUs (Intel Xeon).", "r²SCAN single point, 66 runs: from 6 s (110 atoms, 2 k-points) to 16 s (110 atoms, 6 k-points) on 16 vCPUs (AMD EPYC), summing to 11 min.", "r²SCAN single point, 8 runs (66 atoms, 4 k-points): 20 to 22 s each on 4 vCPUs (AMD EPYC), summing to 2.8 min.", "r²SCAN DFPT permittivity and Born charges with their ground state (22 atoms, 36 k-points, further k-points of its own for the field's response): 11 s on 16 vCPUs (AMD EPYC).", "phono3py and FourPhonon, phonon Boltzmann transport with three-phonon scattering and randomly sampled four-phonon processes, after a fit of force constants to given forces (22 atoms, 315 three-phonon q-points): 4.3 min on 16 vCPUs (AMD EPYC).", "Together these used 4.3 vCPU-hours."]}}